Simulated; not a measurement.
{"formula": "MnCoB3", "space_group": "Cmcm", "property": "surface energy and work function", "of": {"face": "(0 1 0)", "termination": "Co, with B at 0.45 Å beneath it as cut"}, "method": {"name": "r²SCAN on a slab", "program": "dft", "known_error": "In our r²SCAN tests on four faces of Fe and Ni, work functions were 0.25 to 1.0 eV too low, and Fe's mean surface energy matched measurement; other magnets' are untested."}, "notes": ["The slab was started in the crystal's magnetic order, and no other was tried at the face.", "The surface stress is rough: in our test on one face of a metal, it went from 0.8 to 1.9 N/m with the mesh and the thickness.", "The moments are sizes, for each element's outermost atoms, however deep those lie. Each is within a sphere whose radius is about 0.4 of its atom's shortest bond, so a change in that bond at the face changes the value by that alone.", "The cut breaks 45.4 Co–Co (2.62 to 2.64 Å) and 22.7 Co–B (2.03 Å) bonds per nm², for the two new faces together.", "The slab is bare and stoichiometric. A learned potential (PET-OMat) chose its cut and starting positions, from which r²SCAN relaxed it. A reconstruction may have been missed, and no other thickness was tried.", "The remaining notes are on the crystal's structure and ground state.", "r²SCAN puts the magnetic metals Cr, Fe and Co too low in energy beside many of their compounds, so one that has been made can seem unstable, most of all where that element is among its competing phases.", "r²SCAN can give a metal moments that are too large, or that the real one lacks, and can choose the wrong order."], "structure": {"cell": {"a": 2.955, "b": 17.491, "c": 2.979}, "sites": [["Mn", "4c", 0, 0.0741, 0.25], ["Co", "4c", 0, 0.7953, 0.25], ["B", "4c", 0, 0.3756, 0.25], ["B", "4c", 0, 0.4749, 0.25], ["B", "4c", 0, 0.679, 0.25]], "relaxed_in": "r²SCAN", "starting_structure": "a calculated one from the Alexandria database", "slab": {"atoms": 40, "thickness_A": 17.5, "surface_cell": {"a": 2.98, "b": 5.91, "gamma": 90.0}}}, "values": {"surface_energy_J_per_m2": 2.39, "work_function_eV": 5.03, "tensile_surface_stress_averaged_over_directions_N_per_m": 3.7, "outer_atoms_move_out_from_slab_middle_A": {"Co": -0.06}, "moment_within_spheres_of_topmost_atoms_μB": {"Co": 1.11, "Mn": 2.53}, "their_moment_within_spheres_in_the_crystal_μB": {"Co": 0.47, "Mn": 2.59}}, "ground_state": {"method": "r²SCAN", "program": "dft", "energy_above_hull_meV_per_atom": 28, "magnetic_order": "antiferromagnetic"}, "run_times": {"this_property": ["The learned potential PET-OMat, first guess at the structure, which DFT may not use (20 atoms): 10 s on 4 vCPUs (AMD EPYC).", "The learned potential PET-OMat, screening and relaxations of candidate slabs, 4 runs: from 70 s (at most 96 atoms, 1 face) to 3.6 min (at most 170 atoms, 6 faces) on 16 vCPUs (AMD EPYC), summing to 9.2 min.", "r²SCAN relaxation in a fixed cell (120 atoms, 20 k-points, spin-polarised, cell with vacuum, 8 steps): 11 s on one H100 GPU.", "r²SCAN single point, 2 runs (spin-polarised): 3.0 min (20 atoms, 1,386 k-points) and 11 min (120 atoms, 42 k-points, cell with vacuum) on 16 vCPUs.", "r²SCAN relaxation in a fixed cell, 2 runs (spin-polarised, cell with vacuum): 46 s (40 atoms, 91 k-points, 4 steps) and 96 s (80 atoms, 35 k-points, 5 steps) on 16 vCPUs.", "r²SCAN single point, 4 runs (spin-polarised): from 55 s (20 atoms, 1,540 k-points) to 1.8 min (80 atoms, 70 k-points, cell with vacuum) on 16 vCPUs, summing to 5.3 min.", "Together these used 8.3 vCPU-hours and 11 s of an H100.", "These runs were for 3 cuts of its faces together."]}}